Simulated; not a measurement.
{"formula": "LaMnAl4", "space_group": "Pmma", "property": "magnetic ground state among collinear orders", "method": {"name": "r²SCAN", "program": "dft", "known_error": "On metals of V to Ni other than oxides and halides in our tests, it told rightly whether a magnet has a net moment or is an antiferromagnet in 82 of 96, made strong magnets' net moments 14% too large on average, and gave moments to 13 of 22 that have no magnetic order. Its competing phases and elements may have used any of our builds. Put on one zero, their energies agreed within 0.13 meV per atom in nine of ten, but about one magnetic run in fifty ended in another state."}, "notes": ["The moments are spins alone, and a site's is that within a sphere whose radius is about 0.4 of its atom's shortest bond.", "Plain r²SCAN's moments in the antiferromagnetic metals that we tested were about right where the measured ones are large, but 1 to 2 μB too high where those are about 2 μB or less. Plain r²SCAN also gives moments, small or large, to many metals that have no magnetic order."], "caution": "Some of these results are doubtful; see the notes after them.", "values": {"magnetic_order": "antiferromagnetic", "kind_of_order_is_decided_in_this_method": true, "net_moment_μB_per_formula_unit": 0.0, "site_moments_μB": {"La": [0.04, -0.04], "Mn": [2.42, -2.42]}, "list_of_orders": [{"order": "the ground state's order (spins opposed in none of the Mn–Mn pairs at 4.12 Å, all at 4.78 Å and all at 5.79 Å)", "energy_meV_per_magnetic_atom": -9.9}, {"order": "spins opposed in none of the Mn–Mn pairs at 4.12 Å, all at 4.78 Å and none at 5.79 Å", "energy_meV_per_magnetic_atom": -2.6}, {"order": "parallel spins", "energy_meV_per_magnetic_atom": 0}, {"order": "spins opposed in none of the Mn–Mn pairs at 4.12 Å, none at 4.78 Å and all at 5.79 Å", "energy_meV_per_magnetic_atom": 4.5}, {"order": "spins opposed in all of the Mn–Mn pairs at 4.12 Å, none at 4.78 Å and none at 5.79 Å", "energy_meV_per_magnetic_atom": 12.3}]}, "structure": {"cell": {"a": 7.817, "b": 4.123, "c": 7.034}, "sites": [["La", "2e", 0.25, 0, 0.3811], ["Mn", "2e", 0.25, 0, 0.8015], ["Al", "2a", 0, 0, 0], ["Al", "2f", 0.25, 0.5, 0.0401], ["Al", "4j", 0.0639, 0.5, 0.7041]], "relaxed_in": "r²SCAN", "starting_structure": "a calculated one from the Alexandria database"}, "ground_state": {"method": "r²SCAN", "program": "dft", "energy_above_hull_meV_per_atom": 63}, "notes_on_the_results": {"notes": ["By their coarse meshes of k-points, the list's energies can be several meV off.", "Spins are parallel out to 4.12 Å, and opposed in all of the Mn–Mn pairs at 4.80 Å and in all at 5.77 Å. The spins form alternating (100) layers, 3.9 Å apart.", "This is the lowest state found from 18 collinear starts. The list's distances and energies, per Mn, are from rougher runs with fewer k-points, on the structure relaxed from parallel spins. With the two compared states relaxed and with the full k-points, this state lies 10.3 meV per Mn below parallel spins. The list leaves out further states, from +5.1 up."]}}